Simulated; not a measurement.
{"formula": "MoFePt6", "space_group": "P4/mmm", "property": "orbital make-up of the electronic states", "method": {"name": "r²SCAN, with Löwdin's projections of the states", "program": "our DFT code", "known_error": "In our tests on 61 crystals, our DFT code and VASP agreed within 0.05 eV on a centre and 1 point on a share nine times in ten, but another choice of orbitals often changes a share by 10 to 60% of itself, and typically moves a centre by 0.1 eV, or by 0.3 for an early metal's d and 0.7 for a metal's p."}, "notes": ["Our DFT code projects the states on free atoms' orbitals, made orthogonal by Löwdin's method, and our own script averages over energy, so counts and shares are approximate.", "A shell's centre is the mean energy of the middle 80% of its filled states, over all its element's atoms, and its marks are the means around their 10% and 90% points. Its count includes its share of the bonds, so a formally empty shell has one too.", "Energies are from the Fermi level, and states are counted down to −12 eV, or −17 for Mo 4d. A shell may have gaps between its marks, so its centre is a mean and needn't be a level. Weight in a distant band can pull a mark far out, and the centre too.", "Densities of states are of both spins, and are converged to about 5%, except beside narrow peaks and in dips. Those at the Fermi level are averaged over about 0.1 eV, so beside a steep edge they take in its tail.", "The rest of the states lies in shells that aren't named, such as most elements' outer s, or in no orbital, as between the atoms. Most metals' empty p shells aren't projected on, so their neighbours' counts and shares take in part of that weight.", "These states are calculated without spin–orbit coupling, which would split Pt 5d.", "The remaining notes are on the crystal's structure and ground state.", "r²SCAN puts the magnetic metals Cr, Fe and Co too low in energy beside many of their compounds, so one that has been made can seem unstable, most of all where that element is among its competing phases.", "r²SCAN can give a metal moments that are too large, or that the real one lacks, and can choose the wrong order."], "caution": "The crystal's structure or ground state is in some doubt; see the notes after the results.", "structure": {"cell": {"a": 3.914, "c": 7.821}, "sites": [["Mo", "1a", 0, 0, 0], ["Fe", "1b", 0, 0, 0.5], ["Pt", "1c", 0.5, 0.5, 0], ["Pt", "1d", 0.5, 0.5, 0.5], ["Pt", "4i", 0, 0.5, 0.2488]], "relaxed_in": "r²SCAN", "starting_structure": "a calculated one from the Alexandria database"}, "values": {"filled_shells": {"Mo 4d": {"electrons_per_atom": 5.1, "centre_eV": -3.52, "lower_mark_eV": -6.8, "upper_mark_eV": -0.4}, "Fe 3d": {"electrons_per_atom": 6.4, "centre_eV": -4.09, "lower_mark_eV": -6.1, "upper_mark_eV": -1.3}, "Pt 5d": {"electrons_per_atom": 8.9, "centre_eV": -3.96, "lower_mark_eV": -6.5, "upper_mark_eV": -1.3}}, "states_at_the_fermi_level_per_eV_per_atom": 0.78, "mean_states_per_eV_per_atom_in_ranges_from_the_fermi_level": {"−1.5 to 0 eV": 0.74, "−0.3 to 0 eV": 0.77, "0 to 0.3 eV": 0.91, "0 to 1.5 eV": 1.01}, "shares_at_the_fermi_level_percent": {"Pt 5d": 52, "Mo 4d": 28, "Fe 3d": 16, "the rest": 4}, "states_at_the_fermi_level_per_eV_per_atom_of_its_element": {"Mo 4d": 1.74, "Fe 3d": 1.01, "Pt 5d": 0.54}}, "ground_state": {"method": "r²SCAN", "program": "our DFT code", "energy_above_hull_meV_per_atom": 47, "magnetic_order": "antiferromagnetic"}, "notes_on_the_results": {"notes": ["Within 1.5 eV of the Fermi level the density of states, per eV and atom and averaged over about 0.1 eV, is highest (1.35) at +0.85 eV. It stays above half of that from −0.62 to +1.33 eV. Within 1.5 eV of the Fermi level it is lowest (0.55) at −0.80 eV.", "The remaining notes are on the crystal's structure and ground state.", "In its magnetic order, a distortion strains the crystal by up to 0.5%, which is averaged out in the structure that is given."]}, "run_times": {"this_property": ["Our DFT code, r²SCAN single point with density of states (16 atoms, 225 k-points, 1,377-point k-mesh for the density of states, spin-polarised): 80 s on 16 vCPUs (AMD EPYC)."]}}